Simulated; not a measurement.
{"formula": "Zr2C", "space_group": "P4_2/mnm", "property": "Bader charges", "method": {"name": "r²SCAN, with Bader's analysis of the density", "program": "our DFT code", "known_error": "In our tests on over 100 crystals, our DFT code's and VASP's mean charges of an element differed by 0.01 e in the median, and by about 0.3 e at most, in perchlorates, where our DFT code's match a calculation with all the electrons."}, "notes": ["A Bader charge is not an oxidation state: in a salt it's usually smaller, and in an alloy it also counts how the atoms share the space.", "Our own script averages the atoms' charges, and gives any maximum of the density on a bond between two like atoms of a non-metal or metalloid to those atoms.", "Electrons between the atoms, as in an electride, count as an atom's unless the density has a maximum there."], "structure": {"cell": {"a": 5.503, "c": 3.407}, "sites": [["Zr", "4f", 0.2979, 0.2979, 0], ["C", "2a", 0, 0, 0]], "relaxed_in": "r²SCAN", "starting_structure": "a calculated one from the Alexandria database"}, "values": {"mean_charges_e": {"Zr": 1.21, "C": -2.42}, "mean_basin_volumes_Å3": {"Zr": 17.6, "C": 16.3}}, "ground_state": {"method": "r²SCAN", "program": "our DFT code", "energy_above_hull_meV_per_atom": 70, "magnetic_order": "none"}, "notes_on_the_results": {"notes": ["The remaining notes are on the crystal's structure and ground state.", "The crystal lies 70 meV per atom above another structure of this formula, one built by analogy with a form of Ti₂C, in space group Fd-3m."]}, "run_times": {"this_property": ["Our DFT code, r²SCAN single point with Bader charges (6 atoms, 882 k-points): 16 s on 4 vCPUs (AMD EPYC)."]}}